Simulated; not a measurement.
{"formula": "BiNbO4", "space_group": "P-1", "property": "dielectric response", "method": {"name": "r²SCAN perturbation theory, at 0 K", "program": "dft", "known_error": "In our tests of r²SCAN on salts of Pb or Bi, without spin–orbit coupling, the static permittivity was typically 17% from the measured one and up to 68% (12 crystals), and no electronic permittivity under 10 was compared with a measurement."}, "notes": ["The indices and the reflectance, at normal incidence, hold well below the gap and above the vibrations, and the polarisability is by Clausius and Mossotti's relation. A single permittivity is a mean over directions, and the single index and the reflectance follow from the mean electronic permittivity. The principal indices are listed lowest first, and the birefringence is their spread.", "Tensors have x along a and y in the plane of a and b, and a Born tensor is that of the atom at its site's listed position, with a row for each direction of the field. An element's sites are numbered in the structure's order.", "The listed frequencies are harmonic, at Γ and transverse, with each degenerate set given once. Stability away from Γ wasn't calculated.", "The remaining notes are on the crystal's structure and ground state.", "A real form can lie above another if it is made at high pressure or temperature. DFT can also misrank two forms, as r²SCAN puts rutile above anatase, and hcp Co above bcc.", "With spin–orbit coupling a gap in r²SCAN is usually too narrow, so it needn't be nearer the real one than the gap without."], "caution": "The crystal's structure or ground state is in some doubt; see the notes after the results.", "values": {"static_permittivity": 45.7, "electronic_permittivity": 5.74, "ionic_permittivity": 39.9, "refractive_index": 2.4, "principal_refractive_indices": [2.343, 2.379, 2.463], "birefringence": 0.12, "reflectance_below_the_gap": 0.169, "electronic_polarisability_Å3_per_formula_unit": 12.1, "static_permittivity_tensor": [[64.6, 6.0, -8.5], [6.0, 48.0, -0.1], [-8.5, -0.1, 24.4]], "electronic_permittivity_tensor": [[6.03, 0.09, -0.07], [0.09, 5.68, -0.04], [-0.07, -0.04, 5.5]], "born_charges_e": [{"site": "Bi1", "mean": 4.64, "tensor": [[5.05, 0.27, -0.46], [0.37, 4.16, 0.2], [0.1, -0.01, 4.71]]}, {"site": "Bi2", "mean": 4.73, "tensor": [[5.37, 0.35, 0.09], [0.35, 4.47, 0.76], [-0.36, -0.01, 4.33]]}, {"site": "Nb1", "mean": 7.43, "tensor": [[7.62, -0.28, 0.1], [0.1, 7.93, -0.66], [0.47, 0.18, 6.75]]}, {"site": "Nb2", "mean": 6.88, "tensor": [[6.98, 0.26, -0.17], [-0.43, 6.82, -0.71], [-0.64, -0.21, 6.82]]}, {"site": "O1", "mean": -3.02, "tensor": [[-3.56, 0.6, 0.33], [0.88, -3.2, 0], [0.18, 0.09, -2.31]]}, {"site": "O2", "mean": -3.09, "tensor": [[-3.89, -2.12, 1.16], [-2.1, -3.89, 0.86], [0.89, 0.77, -1.5]]}, {"site": "O3", "mean": -2.97, "tensor": [[-3.0, 0.47, 0.87], [0.5, -4.11, 0.16], [0.55, -0.04, -1.8]]}, {"site": "O4", "mean": -2.82, "tensor": [[-1.99, 0.21, -0.7], [0.28, -1.44, -0.59], [-0.58, -0.8, -5.03]]}, {"site": "O5", "mean": -2.9, "tensor": [[-1.93, -0.35, 0.69], [-0.47, -1.43, -0.31], [0.68, -0.37, -5.34]]}, {"site": "O6", "mean": -3.17, "tensor": [[-3.83, 1.75, -1.22], [1.63, -4.11, 0.65], [-0.99, 0.55, -1.58]]}, {"site": "O7", "mean": -2.93, "tensor": [[-3.67, -1.31, 0.42], [-1.37, -2.33, -0.5], [0.24, -0.39, -2.79]]}, {"site": "O8", "mean": -2.76, "tensor": [[-3.16, 0.16, -1.11], [0.26, -2.87, 0.14], [-0.54, 0.24, -2.26]]}], "infrared_active_frequencies_cm-1": [74, 80, 94, 109, 115, 143, 157, 181, 210, 213, 221, 236, 242, 265, 270, 279, 291, 300, 322, 342, 350, 357, 415, 416, 451, 470, 503, 598, 606, 608, 639, 830, 867], "permittivity_that_each_adds": [0.16, 10.5, 6.82, 3.08, 0.88, 2.48, 0.43, 0.58, 0.98, 0.16, 0.22, 1.37, 0.66, 2.57, 0.18, 1.31, 1.74, 0.64, 0.19, 0.2, 1.21, 0.26, 0.08, 0.73, 0.03, 0.92, 0.12, 0.51, 0.17, 0.26, 0.38, 0.08, 0.0], "other_optical_frequencies_cm-1": [48, 52, 66, 72, 94, 105, 120, 136, 143, 156, 162, 175, 186, 214, 233, 266, 277, 289, 305, 322, 330, 354, 357, 377, 388, 418, 435, 448, 481, 524, 576, 590, 613, 686, 704, 885], "highest_polar_longitudinal_frequency_cm-1": 872}, "measured": ["Measured: highest zone-centre phonon 900 cm⁻¹ (powder, Raman scattering at room temperature).", "Measured on BiNbO4 (phase not stated): static permittivity 43 (ceramic, at microwave frequency, Nb may be partly substituted by V).", "Measured on BiNbO4 (Pnna): static permittivity 42.7 (ceramic, microwave, with 0.8 wt% V2O5 sintering aid, sintered 960 C).", "Measured on BiNbO4 (phase not stated): static permittivity 43 (ceramic, at microwave frequency)."], "structure": {"cell": {"a": 5.543, "b": 7.651, "c": 7.973, "alpha": 77.78, "beta": 89.75, "gamma": 92.86}, "sites": [["Bi", "2i", 0.2167, 0.1667, 0.1263], ["Bi", "2i", 0.2652, 0.122, 0.6281], ["Nb", "2i", 0.255, 0.6747, 0.1779], ["Nb", "2i", 0.2768, 0.6554, 0.6783], ["O", "2i", 0.0387, 0.8443, 0.6472], ["O", "2i", 0.0625, 0.4534, 0.7177], ["O", "2i", 0.0585, 0.894, 0.1765], ["O", "2i", 0.2009, 0.6705, 0.9515], ["O", "2i", 0.3434, 0.6807, 0.4473], ["O", "2i", 0.421, 0.4481, 0.2285], ["O", "2i", 0.46, 0.17, 0.8612], ["O", "2i", 0.4941, 0.1039, 0.322]], "relaxed_in": "r²SCAN", "starting_structure": "a measured one from the Crystallography Open Database"}, "ground_state": {"method": "r²SCAN", "program": "dft", "energy_above_hull_meV_per_atom": 8, "magnetic_order": "none"}, "notes_on_the_results": {"notes": ["Of the 39.9 that the ions add to the mean permittivity, 10.5 comes from the vibration at 80 cm⁻¹ (kinetic energy 63% Bi, 23% O and 13% Nb) and 6.82 from that at 94 cm⁻¹ (45% Bi, 29% Nb and 25% O). The lowest vibration that adds 0.1 or more is at 74 cm⁻¹ (88% Bi), and adds 0.16. The polar vibrations' mean frequency, weighted by what each adds and taken over inverse squares, is 114 cm⁻¹.", "The lowest optical vibration's kinetic energy is 89% Bi, and the highest one's 97% O.", "The structure's symmetry forbids piezoelectricity.", "The remaining notes are on the crystal's structure and ground state.", "The crystal lies 8 meV per atom above another structure of this formula, a measured one (COD 1532718) in space group Pnna.", "Without spin–orbit coupling, a wide gap in r²SCAN of an oxide of Bi is typically within about 10% of the measured edge of absorption."]}, "run_times": {"this_property": ["r²SCAN DFPT Γ-point phonons, permittivity and Born charges with their ground state (24 atoms, 30 k-points, 192-point k-mesh for the field's response in a reduced basis): 20 min on 16 vCPUs (AMD EPYC)."]}}